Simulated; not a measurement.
{"case": "P in place of Si at the interface of TiC(111) on 4H-SiC(0001)", "method": "The results below are calculated by density functional theory, and not measured. Each follows the name of its functional. The learned potential PET-MAD relaxed 80 starting structures. From its lowest and displacements of the best, r²SCAN in our DFT code (PAW, 500 eV, Gaussian smearing of 0.1 eV) relaxed 13 to 0.02 eV/Å on a shifted 4×4 k-mesh, and gave the listed sites' values on 8×8. The slab has a dipole correction. Its two ends are held, at the distance that PET-MAD's relaxation or else the clean cell gave, unless r²SCAN's stress across it was over 0.3 GPa and so reset that. HSE06, also in our DFT code, ran on the whole cell at r²SCAN's structures. Its value is its difference from r²SCAN on 5×5, added to r²SCAN's. Taking that on 4×4 instead moves the energies and shifts that are given by up to 0.03 eV. For 3 of HSE06's sites our DFT code warned that a state with a gap or unpaired electrons might lie lower, which wasn't pursued. Band edges are the bulk crystal's in the same functional, placed in the cell by the potential at its atoms. For the lower density, only each region's lowest site, and any undistorted rival of a distorted one, were relaxed again by r²SCAN in a wider cell, with spin where they had it and values on 3×3. The meshes leave a change of under about 0.03 eV between the densities unresolved. A site has spin only where a moment is given. Nothing has spin–orbit coupling.", "check_against_measurements": "Too few measurements were found to check this method on compounds: r²SCAN missed 5 measured shifts of the barrier, all but one by hydrogen at an unknown density, by 0.06 eV (root mean square), against 0.14 eV for guessing no change. At contacts on Si and Ge the same method failed its checks of both segregation energies and shifts. No measurement tested a segregation or partition energy at a contact on a compound, which site is lowest, the barriers themselves, or any value in HSE06 or at the lower density.", "numerical_checks": "In 24 cases at contacts, r²SCAN single points in VASP came within 0.08 eV of our DFT code's for one segregation energy each and any shift, and a finer k-mesh moved those by up to 0.04 eV. A longer search found no lower site for that energy but for a form of Se in Si that only a dense sheet can take. A slab thinner by a fifth moved four dopants' energies at one contact by up to 0.07 eV from the semiconductor's interior and 0.13 eV from the metal's.", "limits": "This is one ordered interface at 0 K, with one dopant atom in each cell. It has no steps, dislocations, vacancies, clusters or second phases, which can dominate a real sample, and nothing tests whether so much of the dopant would dissolve.", "interface": "Calculated figures here are r²SCAN's, unless another method is named. TiC (rock salt, space group Fm-3m, with a = 4.33 Å before straining) is laid with its (111) face on 4H-SiC(0001), and its [−1 0 1] direction along the semiconductor's [1 1 −2 0]. The semiconductor has r²SCAN's own lattice, and the contact is strained to fit it, by +0.6% both along that direction and across it. That leaves it under a mean tension of 2.2 GPa, which a relaxed film lacks. That stress lowers a dopant's energy inside the contact by about 0.07 eV for each 5 Å³ that it adds, and does the opposite for one that shrinks the crystal. This orientation was picked because it fits a small cell, and needn't be the one in which a real film grows. The 4H-SiC ends in a plane of 4 Si. The next plane has 4 Ti, and the one over it 4 C. The bonds from the semiconductor to the contact, up to 1.2 times the sum of the covalent radii, are 12 Si–Ti of 2.71 Å and 4 C–Ti of 2.68 Å. The slab has 23 Å of the semiconductor under 16 Å of the contact. The contact's far face is held on the strained crystal's sites, and is bare. Hydrogen closes every bond of the semiconductor's far face. A thick or doped crystal would screen the semiconductor's polarisation, but this slab doesn't, so an electron's energy falls by 0.025 eV for each Å of depth. The learned potential PET-MAD searched over where the contact begins and how the two lie, and r²SCAN relaxed 3 of its lowest structures. The lowest of those was taken, with chemical potentials in the middle of their range. Short anneals with that potential then found no lower arrangement of the same atoms. The search may have missed a lower structure, and kept only abrupt ones, so any mixing or further reaction of the two crystals is left out. The structure wasn't compared with a measured one.", "definitions": "The segregation energy is that of the cell with P on the lowest site found at the interface, less that with it on the lowest found in one side's interior, both in place of Si. It is negative where the dopant prefers the interface, which reaches from about 3.7 Å under the boundary to 4.1 Å over it. The boundary is the height at which 4H-SiC, below, meets TiC. The energies in sites count from that lowest site at the interface. Every cell is neutral and has one dopant, so in an interior too the dopants form a sheet. Its carriers can pass to the other side, 1 to 2 nm away, so that reference isn't a bulk crystal's at a set Fermi level. The shift is the doped cell's barrier for electrons less the clean cell's, from the electrostatic potential at the deep atoms of each side, so that it includes any band bending in the first 1 to 2 nm. The barrier for holes changes by as much the other way. A barrier lies between the Fermi level and a band edge of bulk 4H-SiC, and is negative where the Fermi level is in that band. P was also tried in place of Ti, with DFT only where the potential put that near the lowest. Sites that replace different atoms are compared at the chemical potentials that the crystals SiC and TiC set. It wasn't tried in place of C or as an interstitial, where it may lie lower.", "warnings": ["Some of these results are doubtful; see the notes after them."], "dopant_density_in_1e14_per_cm2": 3.05, "segregation_energy_eV": {"from the interior of 4H-SiC": {"r2SCAN": -1.71, "HSE06": -1.71}}, "electron_barrier_shift_eV": {"r2SCAN": -0.35, "HSE06": -0.39}, "lowest_site_at_the_interface": {"relaxed_in": "r2SCAN", "place": "the first atomic layer of 4H-SiC", "sort": "in place of Si", "height_over_the_boundary_A": -1.0, "neighbours": "3 C at 1.87 Å and 3 Ti at 2.70 Å", "replaces_atom": 48}, "barriers_eV": {"r2SCAN": {"clean": {"for electrons": 1.07, "for holes": 1.53}, "doped": {"for electrons": 0.72, "for holes": 1.88}}, "HSE06": {"clean": {"for electrons": 1.27, "for holes": 1.87}, "doped": {"for electrons": 0.88, "for holes": 2.26}}}, "at_a_lower_density_in_r2SCAN": {"dopant_density_in_1e14_per_cm2": 0.76, "segregation_energy_eV": {"from the interior of 4H-SiC": -1.47}, "electron_barrier_shift_eV": -0.06, "neighbours_at_the_interface": "3 C at 1.84 to 1.85 Å and 3 Ti at 2.69 Å"}, "sites": [{"relaxed_in": "r2SCAN", "place": "the interior of 4H-SiC", "sort": "in place of Si", "height_over_the_boundary_A": -13.6, "neighbours": "4 C at 1.81 to 1.85 Å", "replaces_atom": 38, "counts_as_the_interface": false, "energy_eV": {"r2SCAN": 1.75}, "raises_the_upper_ends_levels_against_the_lowers_by_eV": {"r2SCAN": 0.74}}, {"relaxed_in": "r2SCAN", "place": "the interior of 4H-SiC", "sort": "in place of Si", "height_over_the_boundary_A": -11.1, "neighbours": "4 C at 1.83 to 1.84 Å", "replaces_atom": 40, "counts_as_the_interface": false, "energy_eV": {"r2SCAN": 1.71, "HSE06": 1.71}, "raises_the_upper_ends_levels_against_the_lowers_by_eV": {"r2SCAN": 0.76}}, {"relaxed_in": "r2SCAN", "place": "the fifth atomic layer of 4H-SiC", "sort": "in place of Si", "height_over_the_boundary_A": -6.1, "neighbours": "4 C at 1.81 to 1.85 Å", "replaces_atom": 44, "counts_as_the_interface": false, "energy_eV": {"r2SCAN": 1.42}, "raises_the_upper_ends_levels_against_the_lowers_by_eV": {"r2SCAN": 0.72}}, {"relaxed_in": "r2SCAN", "place": "the third atomic layer of 4H-SiC", "sort": "in place of Si", "height_over_the_boundary_A": -3.5, "neighbours": "4 C at 1.76 to 1.85 Å", "replaces_atom": 46, "counts_as_the_interface": true, "energy_eV": {"r2SCAN": 0.91, "HSE06": 0.85}, "electron_barrier_shift_eV": {"r2SCAN": -0.77, "HSE06": -0.97}}, {"relaxed_in": "r2SCAN", "place": "the first atomic layer of 4H-SiC", "sort": "in place of Si", "height_over_the_boundary_A": -1.0, "neighbours": "3 C at 1.87 Å and 3 Ti at 2.70 Å", "replaces_atom": 48, "counts_as_the_interface": true, "energy_eV": {"r2SCAN": 0.0, "HSE06": 0.0}, "electron_barrier_shift_eV": {"r2SCAN": -0.35, "HSE06": -0.39}}], "change_in_an_electrons_potential_energy": {"about": "In r²SCAN, with the dopant on that lowest site: the median over the other atoms in slices of 4 Å, against the deep atoms of 4H-SiC.", "height_over_the_boundary_A": [-24, -22, -18, -14, -10, -6, -2, 2, 6, 10, 14, 17], "eV": [0.0, 0.0, 0.0, 0.0, 0.0, 0.01, 0.01, 0.31, 0.35, 0.36, 0.35, 0.34]}, "structures": {"about": "Cartesian positions in Å, both relaxed in r²SCAN. The doped one has the lowest site at the interface, and began from PET-MAD's relaxed structure. Atoms count from 1.", "cell": [[6.1552, 0.0, 0.0], [-3.0776, 5.3306, 0.0], [0.0, 0.0, 55.4776]], "boundary_z": 31.88, "held_atoms": [1, 2, 9, 10, 17, 18, 25, 26, 33, 34, 35, 36, 118, 119, 125, 126, 132, 133, 139, 140], "clean": ["C -0.002 3.590 7.600", "Si 1.537 4.479 8.190", "C 1.535 4.480 10.076", "Si -0.004 0.038 10.712", "C -0.007 0.039 12.604", "Si 1.532 4.482 13.233", "C 1.530 4.483 15.118", "Si -0.009 3.595 15.754", "C 1.537 0.925 7.600", "Si 3.076 1.813 8.190", "C 3.074 1.815 10.076", "Si -1.543 2.703 10.712", "C -1.545 2.705 12.604", "Si 3.071 1.816 13.233", "C 3.069 1.817 15.118", "Si 1.530 0.929 15.754", "C 3.076 3.590 7.600", "Si -1.540 4.479 8.190", "C -1.543 4.480 10.076", "Si 3.073 0.038 10.712", "C 3.071 0.039 12.604", "Si -1.546 4.482 13.233", "C -1.548 4.483 15.118", "Si 3.068 3.595 15.754", "C 4.615 0.925 7.600", "Si -0.002 1.813 8.190", "C -0.004 1.815 10.076", "Si 1.535 2.703 10.712", "C 1.532 2.704 12.604", "Si -0.007 1.816 13.233", "C -0.009 1.817 15.118", "Si 4.607 0.929 15.754", "H -0.002 3.590 6.500", "H 1.537 0.925 6.500", "H 3.076 3.590 6.500", "H 4.615 0.925 6.500", "C -0.011 3.596 17.646", "Si 1.527 4.484 18.274", "C 1.525 4.486 20.159", "Si -0.014 0.044 20.794", "C -0.017 0.045 22.686", "Si 1.522 4.487 23.314", "C 1.520 4.489 25.199", "Si -0.019 3.600 25.834", "C -0.022 3.602 27.727", "Si 1.516 4.491 28.352", "C 1.513 4.492 30.229", "Si -0.026 0.050 30.871", "C 4.605 0.930 17.646", "Si -0.012 1.819 18.274", "C -0.014 1.820 20.159", "Si 1.524 2.709 20.794", "C 1.522 2.710 22.686", "Si -0.017 1.822 23.314", "C -0.019 1.823 25.199", "Si 4.597 0.935 25.834", "C 4.594 0.937 27.727", "Si -0.022 1.825 28.352", "C -0.026 1.827 30.229", "Si 1.513 2.716 30.870", "Ti 1.511 4.494 32.909", "C 3.049 3.606 34.034", "Ti 3.048 0.053 35.343", "C 1.510 4.494 36.546", "Ti 1.509 0.941 37.797", "Ti -0.028 1.828 32.909", "C 1.510 0.940 34.034", "Ti -1.568 2.718 35.343", "C -0.029 1.829 36.546", "Ti 3.048 3.606 37.797", "C 3.066 3.596 17.646", "Si -1.551 4.484 18.274", "C -1.553 4.486 20.159", "Si 3.063 0.044 20.794", "C 3.061 0.045 22.686", "Si -1.556 4.487 23.314", "C -1.558 4.489 25.199", "Si 3.058 3.600 25.834", "C 3.056 3.602 27.727", "Si -1.561 4.491 28.352", "C -1.564 4.492 30.229", "Si 3.052 0.051 30.871", "C 1.527 0.930 17.646", "Si 3.066 1.819 18.274", "C 3.064 1.820 20.159", "Si -1.553 2.709 20.794", "C -1.556 2.710 22.686", "Si 3.061 1.822 23.314", "C 3.058 1.823 25.199", "Si 1.519 0.935 25.834", "C 1.517 0.937 27.727", "Si 3.055 1.825 28.352", "C 3.052 1.827 30.229", "Si -1.565 2.716 30.870", "Ti -1.567 4.494 32.909", "C -0.029 3.606 34.034", "Ti -0.030 0.053 35.343", "C -1.568 4.494 36.546", "Ti 4.587 0.941 37.797", "Ti 3.050 1.828 32.909", "C 4.588 0.940 34.034", "Ti 1.509 2.718 35.343", "C 3.049 1.829 36.546", "Ti -0.030 3.606 37.797", "C 1.513 2.716 39.039", "Ti -1.564 4.492 40.267", "C 3.052 0.050 39.039", "Ti -0.025 1.827 40.267", "C -1.565 2.716 39.039", "Ti 1.514 4.492 40.267", "C -0.026 0.051 39.038", "Ti 3.053 1.827 40.267", "C -0.021 3.601 41.528", "Ti -0.016 0.044 42.747", "C -1.553 4.486 44.020", "Ti 4.611 0.927 45.234", "C -0.009 0.040 46.515", "Ti 3.076 1.813 47.732", "C 4.615 0.924 48.978", "C 1.518 0.936 41.528", "Ti -1.554 2.710 42.747", "C -0.014 1.820 44.020", "Ti 3.073 3.592 45.234", "C -1.547 2.706 46.515", "Ti 1.538 4.478 47.732", "C 3.077 3.590 48.978", "C 3.057 3.601 41.528", "Ti 3.062 0.044 42.747", "C 1.525 4.486 44.020", "Ti 1.534 0.927 45.234", "C 3.069 0.040 46.515", "Ti -0.001 1.813 47.732", "C 1.538 0.924 48.978", "C 4.596 0.936 41.528", "Ti 1.523 2.710 42.747", "C 3.064 1.820 44.020", "Ti -0.005 3.592 45.234", "C 1.530 2.706 46.515", "Ti -1.540 4.478 47.732", "C -0.001 3.590 48.978"], "doped": ["C -0.002 3.590 7.531", "Si 1.537 4.479 8.121", "C 1.534 4.480 10.007", "Si -0.005 0.038 10.643", "C -0.008 0.040 12.534", "Si 1.531 4.482 13.163", "C 1.528 4.483 15.048", "Si -0.011 3.595 15.683", "C 1.537 0.925 7.531", "Si 3.076 1.813 8.121", "C 3.073 1.815 10.007", "Si -1.544 2.704 10.643", "C -1.546 2.705 12.534", "Si 3.070 1.817 13.162", "C 3.067 1.818 15.048", "Si 1.528 0.930 15.683", "C 3.076 3.590 7.531", "Si -1.540 4.479 8.121", "C -1.543 4.480 10.007", "Si 3.073 0.038 10.643", "C 3.070 0.040 12.534", "Si -1.547 4.482 13.163", "C -1.549 4.483 15.048", "Si 3.067 3.595 15.683", "C 4.615 0.925 7.531", "Si -0.002 1.813 8.121", "C -0.005 1.815 10.007", "Si 1.534 2.704 10.642", "C 1.531 2.705 12.534", "Si -0.008 1.817 13.162", "C -0.010 1.818 15.048", "Si 4.606 0.930 15.683", "H -0.002 3.590 6.431", "H 1.537 0.925 6.431", "H 3.076 3.590 6.431", "H 4.615 0.925 6.431", "C -0.013 3.597 17.575", "Si 1.525 4.485 18.203", "C 1.523 4.487 20.089", "Si -0.017 0.045 20.725", "C -0.019 0.046 22.618", "Si 1.518 4.488 23.244", "C 1.515 4.489 25.131", "Si -0.022 3.602 25.772", "C -0.025 3.603 27.681", "Si 1.522 4.497 28.281", "C 1.547 4.514 30.162", "P -0.028 0.051 30.861", "C 4.603 0.931 17.575", "Si -0.014 1.820 18.203", "C -0.016 1.821 20.089", "Si 1.522 2.710 20.723", "C 1.519 2.712 22.615", "Si -0.020 1.825 23.244", "C -0.022 1.827 25.131", "Si 4.593 0.937 25.762", "C 4.591 0.939 27.651", "Si -0.025 1.817 28.281", "C -0.028 1.786 30.162", "Si 1.528 2.707 30.853", "Ti 1.506 4.493 32.896", "C 3.047 3.609 34.019", "Ti 3.046 0.051 35.325", "C 1.509 4.494 36.535", "Ti 1.508 0.942 37.781", "Ti -0.031 1.832 32.896", "C 1.506 0.939 34.019", "Ti -1.569 2.719 35.325", "C -0.030 1.829 36.535", "Ti 3.046 3.606 37.781", "C 3.064 3.597 17.575", "Si -1.553 4.485 18.203", "C -1.555 4.487 20.089", "Si 3.061 0.045 20.723", "C 3.058 0.046 22.615", "Si -1.557 4.488 23.244", "C -1.559 4.489 25.131", "Si 3.055 3.601 25.762", "C 3.053 3.602 27.651", "Si -1.573 4.497 28.281", "C -1.603 4.514 30.162", "Si 3.050 0.071 30.854", "C 1.526 0.931 17.575", "Si 3.064 1.820 18.203", "C 3.061 1.821 20.089", "Si -1.555 2.710 20.723", "C -1.558 2.712 22.615", "Si 3.058 1.823 23.242", "C 3.056 1.825 25.126", "Si 1.517 0.937 25.762", "C 1.515 0.939 27.651", "Si 3.052 1.827 28.288", "C 3.050 1.828 30.151", "Si -1.584 2.706 30.854", "Ti -1.568 4.493 32.896", "C -0.031 3.606 34.018", "Ti -0.032 0.053 35.325", "C -1.569 4.494 36.534", "Ti 4.585 0.942 37.781", "Ti 3.047 1.829 32.906", "C 4.588 0.939 34.019", "Ti 1.505 2.719 35.325", "C 3.047 1.829 36.535", "Ti -0.031 3.607 37.783", "C 1.511 2.716 39.031", "Ti -1.565 4.492 40.256", "C 3.050 0.050 39.031", "Ti -0.026 1.826 40.256", "C -1.566 2.716 39.031", "Ti 1.513 4.492 40.256", "C -0.027 0.051 39.031", "Ti 3.052 1.827 40.256", "C -0.022 3.601 41.524", "Ti -0.016 0.044 42.741", "C -1.553 4.486 44.017", "Ti 4.611 0.927 45.232", "C -0.009 0.040 46.513", "Ti 3.076 1.813 47.732", "C 4.615 0.925 48.978", "C 1.517 0.936 41.523", "Ti -1.555 2.710 42.740", "C -0.014 1.820 44.017", "Ti 3.072 3.592 45.231", "C -1.547 2.706 46.513", "Ti 1.538 4.478 47.732", "C 3.077 3.590 48.978", "C 3.056 3.601 41.523", "Ti 3.062 0.044 42.740", "C 1.524 4.486 44.017", "Ti 1.534 0.927 45.231", "C 3.069 0.040 46.513", "Ti -0.001 1.813 47.732", "C 1.538 0.925 48.978", "C 4.595 0.936 41.523", "Ti 1.523 2.710 42.740", "C 3.063 1.820 44.017", "Ti -0.005 3.592 45.232", "C 1.530 2.706 46.512", "Ti -1.540 4.478 47.732", "C -0.001 3.590 48.978"]}, "notes_on_the_results": {"warnings": ["The clean cell has a built-in field, so its band edges are followed to the boundary, and in r²SCAN its barriers change by 0.02 eV for each Å by which that is placed differently.", "In r²SCAN a site about halfway to the interior of 4H-SiC differs from the like site there by −0.29 eV, so that reference depends on its depth or its neighbours.", "In r²SCAN the segregation energy from 4H-SiC changes by +0.24 eV at the lower density, so the main value isn't a lone dopant's."]}, "run_times": ["r²SCAN relaxation in our DFT code, 18 runs (140 atoms): 132 to 394 s each on 16 vCPUs (AMD EPYC).", "search of the dopant's sites with the learned potential PET-MAD (140 atoms): 195 s on 16 vCPUs (Intel Xeon).", "r²SCAN single point in our DFT code, 18 runs (140 atoms): 101 to 936 s each on 16 vCPUs (AMD EPYC).", "HSE06 single point in our DFT code, 8 runs (140 atoms): 260 to 508 s each on 32 vCPUs (AMD EPYC).", "r²SCAN relaxation in our DFT code, 3 runs (560 atoms): 192 to 1,031 s each on 32 vCPUs (AMD EPYC).", "r²SCAN single point in our DFT code, 3 runs (560 atoms): 202 to 1,214 s each on 32 vCPUs (AMD EPYC).", "r²SCAN band edges of a bulk crystal in our DFT code, 2 runs (8 atoms): 7 s each on 16 vCPUs (AMD EPYC).", "HSE06 band edges of a bulk crystal in our DFT code (8 atoms): 13 s on 16 vCPUs (AMD EPYC)."]}